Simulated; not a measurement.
{"formula": "ZnGeAs2", "space_group": "P-4m2", "property": "orbital make-up of the electronic states", "method": {"name": "r²SCAN, with Löwdin's projections of the states", "program": "our DFT code", "known_error": "In our tests on 61 crystals, our DFT code and VASP agreed within 0.05 eV on a centre and 1 point on a share nine times in ten, but another choice of orbitals often changes a share by 10 to 60% of itself, and typically moves a centre by 0.1 eV, or by 0.3 for an early metal's d and 0.7 for a metal's p."}, "notes": ["Our DFT code projects the states on free atoms' orbitals, made orthogonal by Löwdin's method, and our own script averages over energy, so counts and shares are approximate.", "A shell's centre is the mean energy of the middle 80% of its filled states, over all its element's atoms, and its marks are the means around their 10% and 90% points. Its count includes its share of the bonds, so a formally empty shell has one too.", "In our tests against measurement (in arXiv:1505.05245 and arXiv:2007.11150), r²SCAN put the d states of Zn and Cd 1.6 to 3.2 eV too high.", "Energies are from the Fermi level, and states are counted down to −17 eV. A shell may have gaps between its marks, so its centre is a mean and needn't be a level. Weight in a distant band can pull a mark far out, and the centre too.", "Densities of states are of both spins, and are converged to about 5%, except beside narrow peaks and in dips. Those at the Fermi level are averaged over about 0.1 eV, so beside a steep edge they take in its tail.", "The rest of the states lies in shells that aren't named, such as most elements' outer s, or in no orbital, as between the atoms. Most metals' empty p shells aren't projected on, so their neighbours' counts and shares take in part of that weight."], "caution": "The crystal's structure or ground state is in some doubt; see the notes after the results.", "values": {"filled_shells": {"Zn 3d": {"electrons_per_atom": 10.0, "centre_eV": -7.17, "lower_mark_eV": -7.5, "upper_mark_eV": -6.8}, "Ge 4s": {"electrons_per_atom": 1.4, "centre_eV": -9.64, "lower_mark_eV": -13.1, "upper_mark_eV": -6.0}, "Ge 4p": {"electrons_per_atom": 2.4, "centre_eV": null, "lower_mark_eV": null, "upper_mark_eV": -2.3}, "As 4s": {"electrons_per_atom": 1.7, "centre_eV": -11.2, "lower_mark_eV": -13.0, "upper_mark_eV": -5.5}, "As 4p": {"electrons_per_atom": 3.9, "centre_eV": -3.19, "lower_mark_eV": -7.1, "upper_mark_eV": -1.0}}, "states_at_the_fermi_level_per_eV_per_atom": 0.024, "mean_states_per_eV_per_atom_in_ranges_from_the_fermi_level": {"−1.5 to 0 eV": 0.32, "−0.3 to 0 eV": 0.056, "0 to 0.3 eV": 0.013, "0 to 1.5 eV": 0.15}, "shares_at_the_fermi_level_percent": {"As 4p": 77, "Ge 4s": 7, "Ge 4p": 5, "As 4s": 3, "Zn 3d": 3, "the rest": 4}, "states_at_the_fermi_level_per_eV_per_atom_of_its_element": {"Zn 3d": 0.003, "Ge 4s": 0.007, "Ge 4p": 0.005, "As 4s": 0.002, "As 4p": 0.037}}, "structure": {"cell": {"a": 3.98, "c": 5.685}, "sites": [["Zn", "1a", 0, 0, 0], ["Ge", "1c", 0.5, 0.5, 0.5], ["As", "2g", 0, 0.5, 0.2435]], "relaxed_in": "r²SCAN", "starting_structure": "a calculated one from the Materials Project"}, "ground_state": {"method": "r²SCAN", "program": "our DFT code", "energy_above_hull_meV_per_atom": 27, "magnetic_order": "none"}, "notes_on_the_results": {"notes": ["Part of Ge 4p lies far down, among the s bands, which pull its lower mark down to −11.7 eV, and can pull its centre too, which comes out at −4.92 eV, so neither is given as a value.", "Within 1.5 eV of the Fermi level the density of states, per eV and atom and averaged over about 0.1 eV, is highest (0.56) at the lower end of that range. Within 1.5 eV of the Fermi level it is lowest (0.011) at +0.10 eV.", "The remaining notes are on the crystal's structure and ground state.", "The crystal lies 27 meV per atom above another structure of this formula, a measured one (COD 2310650) in space group I-42d.", "The ground state's bands, in r²SCAN, touch or overlap only slightly, and that functional can close a real gap."]}, "run_times": {"this_property": ["Our DFT code, r²SCAN single point with density of states (4 atoms, 486 k-points, 3,468-point k-mesh for the density of states): 44 s on 4 vCPUs (AMD EPYC)."]}}